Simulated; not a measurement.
{"formula": "Cu6ZnGa2", "space_group": "C2/m", "property": "plasma frequency and Fermi velocity", "method": {"name": "r²SCAN", "program": "The DFT code and BoltzTraP2 26.3.1", "known_error": "In our tests on 28 metals, its plasma frequencies missed the measured ones by 13% in the median and were mostly too high, most of all in the magnets Fe and FeSn, at 1.7 and 2.6 times the measured."}, "notes": ["BoltzTraP2 interpolated the bands from 3588 irreducible k-points. The sums over the Fermi surface are at 300 K, without spin–orbit coupling. The plasma frequency is Drude's, unscreened. All electrons are taken to have one mean free path λ, which isn't calculated. Correlations that make electrons heavier are left out."], "values": {"plasma_frequency_eV": 8.56, "rms_fermi_velocity_1e5_m_per_s": 11.6, "resistivity_times_mean_free_path_1e-16_ohm_m2": 7.94, "lowest_plasma_frequency_eV": 8.29, "highest_plasma_frequency_eV": 8.97, "resistivity_times_mean_free_path_along_best_axis_1e-16_ohm_m2": 7.26, "resistivity_times_mean_free_path_along_worst_axis_1e-16_ohm_m2": 8.54}, "structure": {"cell": {"a": 7.966, "b": 3.752, "c": 7.712, "beta": 105.41}, "sites": [["Cu", "4i", 0.0008, 0, 0.3354], ["Cu", "4i", 0.3349, 0, 0.1098], ["Cu", "4i", 0.3354, 0, 0.445], ["Zn", "2a", 0, 0, 0], ["Ga", "4i", 0.3262, 0, 0.7663]], "relaxed_in": "r²SCAN", "starting_structure": "a calculated one from the Alexandria database"}, "ground_state": {"method": "r²SCAN", "program": "dft", "energy_above_hull_meV_per_atom": 28, "magnetic_order": "none"}, "notes_on_the_results": {"notes": ["The plasma frequency is 8.97 eV at 16° from a, 8.41 along b and 8.29 at 16° from the normal to the ab plane, with a root mean square of 8.56. On their own k-mesh, these sums have 0.26 states per eV and atom at the Fermi level.", "The resistivity times λ is 7.26 × 10⁻¹⁶ Ω m² at 13° from a, 8.14 along b and 8.54 at 13° from the normal to the ab plane, with a harmonic mean of 7.94."]}, "run_times": {"this_property": ["r²SCAN single point with band energies, 11 runs (9 atoms, 384 k-points): from 11 s (bands at 184 k-points) to 23 s (bands at 897 k-points) on 16 vCPUs (AMD EPYC), summing to 3.1 min.", "BoltzTraP2, band interpolation and Boltzmann transport, 3 runs (9 atoms, 6 bands): from 14 s (184 irreducible k-points) to 16 s (1,363 irreducible k-points) on 4 vCPUs (AMD EPYC), summing to 45 s.", "BoltzTraP2, band interpolation and Boltzmann transport (9 atoms, 6 bands, 3,588 irreducible k-points): 38 s on 32 vCPUs (AMD EPYC).", "Together these used 74 vCPU-minutes."]}}